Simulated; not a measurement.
{"pair": "As–Mo", "atomic_numbers": [33, 42], "series": ["Short-range repulsion between As and another atom", "Short-range repulsion between Mo and another atom"], "about": "The energy of two neutral atoms as they're pushed together, over that of the separate atoms in the same method. It sets how an ion scatters and slows in plasma etching, sputtering and implantation. Each value is that of the lowest electronic state found with the nuclei at rest. A real collision can be too fast to stay in that state, and can eject electrons, and in a solid the neighbours change the last few eV.", "method": "All-electron calculations in PySCF, spin-unrestricted, with scalar relativity (spin-free X2C), Gaussian nuclei, density fitting and no spin–orbit coupling. The basis is Dyall's uncontracted all-electron triple-zeta one, to which we added even-tempered diffuse functions, and d and f functions in its gaps. It has no counterpoise correction. Of the functionals, r²SCAN is the main one, and only ωB97M-V has a term for dispersion.", "search": "At each distance r²SCAN searched the spins and the numbers of filled σ, π, δ and φ orbitals, in the like double-zeta basis, with real orbitals and the symmetry C2v. It moved one electron at a time, tried the neighbouring distances' configurations and orbitals, and tried opposite spins on the two atoms. The other methods ranked up to twelve of its configurations within 2 eV of its lowest, in that basis. Its own lowest few and each of theirs were then run in the triple-zeta basis, where each method gives its lowest. They all start from r²SCAN's orbitals, so they can miss a state that it puts higher or lacks, as where Hartree–Fock would part the two spins further, or slide into another of the same symmetry. No solution's stability was tested, so one may be a saddle point, and too high. For each free atom, up to eight within 2 eV were run in every method. A d-block atom was also run from every high-spin filling of its s and d orbitals, and of their hybrids. Under about 100 eV, Hartree–Fock then made a like search of its own for the pair, and gives the lower of its two results. MP2 and CCSD(T) weren't run on that search's states.", "correlated_methods": "CCSD(T) is unrestricted MP2 in the triple-zeta basis, plus the difference between CCSD(T) and MP2 in the double-zeta one, without its highest empty orbitals. For the pair it's the lowest over the configurations that are lowest in r²SCAN, ωB97M-V or MP2. A run with an amplitude over 0.6 has broken down, and isn't counted, for the pair or for an atom. CCSD(T) also needs the same Hartree–Fock determinant in both bases. So under 100 eV it isn't given where a jump in the difference between their MP2 correlation energies suggests otherwise, as at about 0.2% of points. MP2 and CCSD(T) correlate the outer 29 of the 75 electrons, and are given only at distances where a gap still lies between those and the rest. In MP2 tests of four heavy pairs that freeze shallow shells, that raised the repulsion by up to 4% at 20 to 110 eV, and by up to 16% at a few eV.", "formulas": "ZBL, Kr–C and Molière aren't calculations of this pair. They're the general screened Coulomb formulas that simulators of sputtering and implantation use, with the last two on Firsov's screening length, as in SDTrimSP's manual (Mutzke et al., report IPP 2019-02).", "numerical_checks": "A sample of 89 pairs was searched again, about twice as widely. Atoms with open d shells are the hardest to search, and there is one such atom in 39 of those pairs, and two in 14. Of the sample's 1845 distances, the second search was over 0.05 eV lower at 5 (at worst by 0.08 eV, for Mg–La at 2.2 Å, or 4% of its energy of 2.11 eV), and the first at 4 (at worst by 0.12 eV, for Br–Zr at 2 Å, or 7.1% of its energy of -1.67 eV). At 24 test geometries of 12 pairs, a much finer grid, exact integrals on the same density, and dropping fewer nearly dependent functions each moved r²SCAN's repulsion by at most 0.004 eV, and at most 0.7%.", "lab_check": "This sort of pair hasn't been checked against measurements, which we have only for pairs of noble gases. Pairs of noble gases missed our check against 26 curves of 14 pairs, which were fitted to the scattering of fast beams between 1954 and 1974, and mostly come from one review (Leonas, Sov. Phys. Usp. 15, 266 (1973)). At the middles of those curves, from 0.4 to 78 eV, r²SCAN's closest approach is off by a mean 5.4% (the mark was 5%, the signed mean is +3.7% and the worst 13%), CCSD(T)'s by 5.4% and the ZBL formula's by 9.7%. In its changes between pairs, of a mean 0.61 Å, r²SCAN is off by 21% (the mark was a third), with the right sign in 219 of the 222 over 0.1 Å.", "doubts": ["Some of these results are doubtful; see the notes after them."], "free_atoms_in_r²SCAN": {"As": {"spin": 3, "highest_filled_level_eV": -6.31}, "Mo": {"spin": 6, "highest_filled_level_eV": -4.82}}, "energies_eV": [{"distance_Å": 0.3, "r²SCAN": 8744.7, "LDA": 8723.2, "PBE0": 8739.8, "ωB97M-V": 8744.2, "Hartree–Fock": 8755.6, "ZBL": 8847.0, "Kr–C": 8592.8, "Molière": 9020.7}, {"distance_Å": 0.35, "r²SCAN": 5866.6, "LDA": 5847.9, "PBE0": 5862.6, "ωB97M-V": 5866.4, "Hartree–Fock": 5877.5, "ZBL": 5951.8, "Kr–C": 5790.0, "Molière": 6344.8}, {"distance_Å": 0.4, "r²SCAN": 4065.8, "LDA": 4050.4, "PBE0": 4062.6, "ωB97M-V": 4065.7, "Hartree–Fock": 4074.4, "ZBL": 4142.7, "Kr–C": 4026.5, "Molière": 4604.8}, {"distance_Å": 0.45, "r²SCAN": 2935.8, "LDA": 2923.4, "PBE0": 2933.7, "ωB97M-V": 2936.3, "Hartree–Fock": 2944.1, "MP2": 2938.8, "CCSD(T)": 2939.8, "ZBL": 2963.3, "Kr–C": 2872.0, "Molière": 3417.8}, {"distance_Å": 0.5, "r²SCAN": 2151.1, "LDA": 2140.3, "PBE0": 2149.7, "ωB97M-V": 2151.6, "Hartree–Fock": 2161.2, "MP2": 2152.8, "CCSD(T)": 2154.4, "ZBL": 2167.4, "Kr–C": 2092.2, "Molière": 2579.0}, {"distance_Å": 0.6, "r²SCAN": 1133.3, "LDA": 1126.0, "PBE0": 1132.4, "ωB97M-V": 1133.5, "Hartree–Fock": 1138.8, "MP2": 1132.2, "CCSD(T)": 1133.3, "ZBL": 1221.5, "Kr–C": 1168.2, "Molière": 1520.7}, {"distance_Å": 0.7, "r²SCAN": 644.5, "LDA": 638.8, "PBE0": 644.1, "ωB97M-V": 644.7, "Hartree–Fock": 649.7, "MP2": 643.3, "CCSD(T)": 644.4, "ZBL": 725.4, "Kr–C": 687.4, "Molière": 925.9}, {"distance_Å": 0.8, "r²SCAN": 392.6, "LDA": 387.7, "PBE0": 392.4, "ωB97M-V": 392.8, "Hartree–Fock": 398.2, "MP2": 391.5, "CCSD(T)": 392.7, "ZBL": 447.9, "Kr–C": 420.5, "Molière": 576.3}, {"distance_Å": 0.9, "r²SCAN": 249.2, "LDA": 244.6, "PBE0": 249.0, "ωB97M-V": 249.2, "Hartree–Fock": 255.3, "MP2": 248.1, "CCSD(T)": 249.4, "ZBL": 285.1, "Kr–C": 264.8, "Molière": 364.6}, {"distance_Å": 1.0, "r²SCAN": 160.7, "LDA": 156.4, "PBE0": 160.5, "ωB97M-V": 160.6, "Hartree–Fock": 167.0, "MP2": 159.5, "CCSD(T)": 160.9, "ZBL": 186.0, "Kr–C": 170.5, "Molière": 233.6}, {"distance_Å": 1.1, "r²SCAN": 104.2, "LDA": 100.2, "PBE0": 104.0, "ωB97M-V": 104.0, "Hartree–Fock": 110.5, "MP2": 103.1, "CCSD(T)": 104.3, "ZBL": 124.0, "Kr–C": 111.6, "Molière": 151.1}, {"distance_Å": 1.2, "r²SCAN": 67.98, "LDA": 64.33, "PBE0": 67.84, "ωB97M-V": 67.64, "Hartree–Fock": 73.62, "MP2": 67.01, "CCSD(T)": 68.09, "ZBL": 84.3, "Kr–C": 73.96, "Molière": 98.63}, {"distance_Å": 1.3, "r²SCAN": 43.6, "LDA": 40.69, "PBE0": 43.66, "ωB97M-V": 43.46, "Hartree–Fock": 48.68, "MP2": 42.49, "CCSD(T)": 43.75, "ZBL": 58.29, "Kr–C": 49.52, "Molière": 64.81}, {"distance_Å": 1.4, "r²SCAN": 27.36, "LDA": 24.49, "PBE0": 27.21, "ωB97M-V": 27.07, "Hartree–Fock": 32.25, "MP2": 26.45, "CCSD(T)": 27.3, "ZBL": 40.95, "Kr–C": 33.42, "Molière": 42.85}, {"distance_Å": 1.5, "r²SCAN": 16.28, "LDA": 13.73, "PBE0": 16.23, "ωB97M-V": 16.14, "Hartree–Fock": 21.09, "MP2": 15.52, "CCSD(T)": 16.28, "ZBL": 29.19, "Kr–C": 22.7, "Molière": 28.47}, {"distance_Å": 1.6, "r²SCAN": 8.981, "LDA": 6.639, "PBE0": 9.004, "ωB97M-V": 8.974, "Hartree–Fock": 13.75, "MP2": 8.302, "CCSD(T)": 8.994, "ZBL": 21.08, "Kr–C": 15.51, "Molière": 19.0}, {"distance_Å": 1.8, "r²SCAN": 1.171, "LDA": -0.889, "PBE0": 1.283, "ωB97M-V": 1.35, "Hartree–Fock": 5.696, "MP2": 0.998, "CCSD(T)": 1.21, "ZBL": 11.39, "Kr–C": 7.327, "Molière": 8.559}, {"distance_Å": 2.0, "r²SCAN": -1.779, "LDA": -3.632, "PBE0": -1.612, "ωB97M-V": -1.454, "Hartree–Fock": 2.065, "MP2": -1.227, "CCSD(T)": -1.7, "ZBL": 6.405, "Kr–C": 3.51, "Molière": 3.904}, {"distance_Å": 2.2, "r²SCAN": -2.551, "LDA": -4.173, "PBE0": -2.374, "ωB97M-V": -2.172, "Hartree–Fock": 0.447, "MP2": -1.842, "CCSD(T)": -2.424, "ZBL": 3.714, "Kr–C": 1.699, "Molière": 1.799}], "closest_approach": {"about": "The turning point of a head-on collision with that energy in the centre-of-mass frame, by interpolating each method's energies.", "values": [{"energy_eV": 1, "distance_Å": {"r²SCAN": 1.808, "LDA": 1.728, "PBE0": 1.813, "ωB97M-V": 1.817, "Hartree–Fock": 2.104, "MP2": 1.8, "CCSD(T)": 1.81, "ZBL": 2.718, "Kr–C": 2.348, "Molière": 2.353}, "formulas'_errors_in_%_of_r²SCAN's_distance": {"ZBL": 50.4, "Kr–C": 29.9, "Molière": 30.2}, "of_the_methods_but_Hartree–Fock": {"spread_in_%_of_r²SCAN's_distance": 4.9, "against_ZBL": "all stop the atoms closer together"}}, {"energy_eV": 3, "distance_Å": {"r²SCAN": 1.733, "LDA": 1.674, "PBE0": 1.735, "ωB97M-V": 1.736, "Hartree–Fock": 1.933, "MP2": 1.718, "CCSD(T)": 1.733, "ZBL": 2.281, "Kr–C": 2.043, "Molière": 2.068}, "formulas'_errors_in_%_of_r²SCAN's_distance": {"ZBL": 31.7, "Kr–C": 17.9, "Molière": 19.3}, "of_the_methods_but_Hartree–Fock": {"spread_in_%_of_r²SCAN's_distance": 3.6, "against_ZBL": "all stop the atoms closer together"}}, {"energy_eV": 10, "distance_Å": {"r²SCAN": 1.583, "LDA": 1.547, "PBE0": 1.583, "ωB97M-V": 1.583, "Hartree–Fock": 1.674, "MP2": 1.572, "CCSD(T)": 1.583, "ZBL": 1.844, "Kr–C": 1.717, "Molière": 1.761}, "formulas'_errors_in_%_of_r²SCAN's_distance": {"ZBL": 16.5, "Kr–C": 8.4, "Molière": 11.2}, "of_the_methods_but_Hartree–Fock": {"spread_in_%_of_r²SCAN's_distance": 2.3, "against_ZBL": "all stop the atoms closer together"}}, {"energy_eV": 30, "distance_Å": {"r²SCAN": 1.381, "LDA": 1.361, "PBE0": 1.38, "ωB97M-V": 1.379, "Hartree–Fock": 1.417, "MP2": 1.374, "CCSD(T)": 1.381, "ZBL": 1.492, "Kr–C": 1.428, "Molière": 1.487}, "formulas'_errors_in_%_of_r²SCAN's_distance": {"ZBL": 8.0, "Kr–C": 3.4, "Molière": 7.7}, "of_the_methods_but_Hartree–Fock": {"spread_in_%_of_r²SCAN's_distance": 1.4, "against_ZBL": "all stop the atoms closer together"}}, {"energy_eV": 100, "distance_Å": {"r²SCAN": 1.11, "LDA": 1.1, "PBE0": 1.109, "ωB97M-V": 1.109, "Hartree–Fock": 1.125, "MP2": 1.107, "CCSD(T)": 1.11, "ZBL": 1.155, "Kr–C": 1.126, "Molière": 1.197}, "formulas'_errors_in_%_of_r²SCAN's_distance": {"ZBL": 4.1, "Kr–C": 1.5, "Molière": 7.9}, "of_the_methods_but_Hartree–Fock": {"spread_in_%_of_r²SCAN's_distance": 0.8, "against_ZBL": "all stop the atoms closer together"}}, {"energy_eV": 300, "distance_Å": {"r²SCAN": 0.858, "LDA": 0.855, "PBE0": 0.858, "ωB97M-V": 0.859, "Hartree–Fock": 0.863, "MP2": 0.858, "CCSD(T)": 0.859, "ZBL": 0.888, "Kr–C": 0.872, "Molière": 0.943}, "formulas'_errors_in_%_of_r²SCAN's_distance": {"ZBL": 3.5, "Kr–C": 1.6, "Molière": 9.9}, "of_the_methods_but_Hartree–Fock": {"spread_in_%_of_r²SCAN's_distance": 0.4, "against_ZBL": "all stop the atoms closer together"}}, {"energy_eV": 1000, "distance_Å": {"r²SCAN": 0.621, "LDA": 0.62, "PBE0": 0.621, "ωB97M-V": 0.621, "Hartree–Fock": 0.622, "MP2": 0.621, "CCSD(T)": 0.621, "ZBL": 0.637, "Kr–C": 0.628, "Molière": 0.684}, "formulas'_errors_in_%_of_r²SCAN's_distance": {"ZBL": 2.6, "Kr–C": 1.2, "Molière": 10.1}, "of_the_methods_but_Hartree–Fock": {"spread_in_%_of_r²SCAN's_distance": 0.2, "against_ZBL": "all stop the atoms closer together"}}, {"energy_eV": 3000, "distance_Å": {"r²SCAN": 0.4466, "LDA": 0.4459, "PBE0": 0.4465, "ωB97M-V": 0.4466, "Hartree–Fock": 0.447, "ZBL": 0.4481, "Kr–C": 0.4434, "Molière": 0.4728}, "formulas'_errors_in_%_of_r²SCAN's_distance": {"ZBL": 0.3, "Kr–C": -0.7, "Molière": 5.9}, "of_the_methods_but_Hartree–Fock": {"spread_in_%_of_r²SCAN's_distance": 0.2, "against_ZBL": "all stop the atoms closer together"}}]}, "momentum_transfer_cross_section": {"about": "The classical scattering integral of 1 − cos θ over the impact area, at that energy in the centre-of-mass frame, by our own quadrature. A calculated curve counts only where it's positive, so the pair's attraction is left out. The nuclear stopping is the energy that the moving atom loses to one at rest, integrated over the impact area, and so is that area times half its loss in a head-on collision. It's for the elements' mean masses, and leaves out electronic stopping.", "values": [{"energy_eV": 100, "area_Å²": {"r²SCAN": 4.51, "LDA": 4.43, "PBE0": 4.51, "ωB97M-V": 4.5, "Hartree–Fock": 4.62, "MP2": 4.48, "CCSD(T)": 4.51, "ZBL": 4.89, "Kr–C": 4.61, "Molière": 5.13}, "formulas'_errors_in_%_of_r²SCAN's_area": {"ZBL": 8.4, "Kr–C": 2.3, "Molière": 13.9}, "nuclear_stopping": {"As on Mo": {"energy_in_the_laboratory_eV": 178, "eV_Å²": {"r²SCAN": 395.0, "ZBL": 429.0}}, "Mo on As": {"energy_in_the_laboratory_eV": 228, "eV_Å²": {"r²SCAN": 506.0, "ZBL": 549.0}}}}, {"energy_eV": 300, "area_Å²": {"r²SCAN": 2.8, "LDA": 2.77, "PBE0": 2.8, "ωB97M-V": 2.8, "Hartree–Fock": 2.83, "MP2": 2.79, "CCSD(T)": 2.8, "ZBL": 2.96, "Kr–C": 2.85, "Molière": 3.3}, "formulas'_errors_in_%_of_r²SCAN's_area": {"ZBL": 5.9, "Kr–C": 2.0, "Molière": 17.8}, "nuclear_stopping": {"As on Mo": {"energy_in_the_laboratory_eV": 534, "eV_Å²": {"r²SCAN": 736.0, "ZBL": 780.0}}, "Mo on As": {"energy_in_the_laboratory_eV": 684, "eV_Å²": {"r²SCAN": 943.0, "ZBL": 999.0}}}}, {"energy_eV": 1000, "area_Å²": {"r²SCAN": 1.49, "LDA": 1.49, "PBE0": 1.49, "ωB97M-V": 1.49, "Hartree–Fock": 1.5, "MP2": 1.49, "CCSD(T)": 1.49, "ZBL": 1.59, "Kr–C": 1.54, "Molière": 1.83}, "formulas'_errors_in_%_of_r²SCAN's_area": {"ZBL": 6.2, "Kr–C": 3.1, "Molière": 22.2}, "nuclear_stopping": {"As on Mo": {"energy_in_the_laboratory_eV": 1781, "eV_Å²": {"r²SCAN": 1310.0, "ZBL": 1390.0}}, "Mo on As": {"energy_in_the_laboratory_eV": 2281, "eV_Å²": {"r²SCAN": 1680.0, "ZBL": 1780.0}}}}, {"energy_eV": 3000, "area_Å²": {"r²SCAN": 0.803, "LDA": 0.801, "PBE0": 0.803, "ωB97M-V": 0.803, "Hartree–Fock": 0.805, "ZBL": 0.818, "Kr–C": 0.799, "Molière": 0.934}, "formulas'_errors_in_%_of_r²SCAN's_area": {"ZBL": 1.8, "Kr–C": -0.5, "Molière": 16.2}, "nuclear_stopping": {"As on Mo": {"energy_in_the_laboratory_eV": 5343, "eV_Å²": {"r²SCAN": 2110.0, "ZBL": 2150.0}}, "Mo on As": {"energy_in_the_laboratory_eV": 6842, "eV_Å²": {"r²SCAN": 2710.0, "ZBL": 2760.0}}}}]}, "electronic_states": {"about": "In r²SCAN. The screening is the energy as a share of the bare nuclei's repulsion. The spin is the excess of electrons with one spin over those with the other, or 2S. Where S² is well over S(S + 1), the determinant mixes several spin states, and its spin needn't be the true ground state's. Other methods' spins are given where their lowest configuration's differs. A dipole is positive if the second atom's end is. The next configuration's energy is over the lowest's, and is given only where one that was run lies within 1 eV. It has to differ in its numbers of σ, π, δ or φ electrons, or of doubly filled orbitals.", "values": [{"distance_Å": 0.3, "screening": 0.131, "electrons": "30 σ, 32 π, 12 δ, 1 φ", "spin": 1, "S²": 0.75, "highest_filled_level_eV": -3.87, "dipole_D": -3.52, "next_configuration_eV": 0.97, "starts_tried": 15}, {"distance_Å": 0.35, "screening": 0.103, "electrons": "28 σ, 35 π, 12 δ", "spin": 1, "S²": 0.75, "highest_filled_level_eV": -4.18, "dipole_D": 1.12, "spin_in_other_methods": {"Hartree–Fock": 3}, "next_configuration_eV": 0.12, "starts_tried": 12}, {"distance_Å": 0.4, "screening": 0.0815, "electrons": "28 σ, 35 π, 12 δ", "spin": 1, "S²": 0.75, "highest_filled_level_eV": -4.44, "dipole_D": 0.93, "spin_in_other_methods": {"Hartree–Fock": 3}, "next_configuration_eV": 0.16, "starts_tried": 13}, {"distance_Å": 0.45, "screening": 0.0662, "electrons": "29 σ, 34 π, 12 δ", "spin": 3, "S²": 3.76, "highest_filled_level_eV": -5.33, "dipole_D": -0.6, "starts_tried": 12}, {"distance_Å": 0.5, "screening": 0.0539, "electrons": "31 σ, 32 π, 12 δ", "spin": 1, "S²": 0.75, "highest_filled_level_eV": -3.55, "dipole_D": -0.47, "next_configuration_eV": 0.58, "starts_tried": 8}, {"distance_Å": 0.6, "screening": 0.0341, "electrons": "31 σ, 32 π, 12 δ", "spin": 1, "S²": 0.75, "highest_filled_level_eV": -3.62, "dipole_D": -0.67, "starts_tried": 7}, {"distance_Å": 0.7, "screening": 0.0226, "electrons": "31 σ, 32 π, 12 δ", "spin": 1, "S²": 0.75, "highest_filled_level_eV": -3.62, "dipole_D": -0.69, "starts_tried": 6}, {"distance_Å": 0.8, "screening": 0.0157, "electrons": "31 σ, 32 π, 12 δ", "spin": 1, "S²": 0.75, "highest_filled_level_eV": -3.61, "dipole_D": -0.85, "starts_tried": 6}, {"distance_Å": 0.9, "screening": 0.0112, "electrons": "31 σ, 32 π, 12 δ", "spin": 1, "S²": 0.75, "highest_filled_level_eV": -3.6, "dipole_D": -1.06, "starts_tried": 6}, {"distance_Å": 1.0, "screening": 0.00805, "electrons": "31 σ, 32 π, 12 δ", "spin": 1, "S²": 0.75, "highest_filled_level_eV": -3.64, "dipole_D": -1.03, "starts_tried": 13}, {"distance_Å": 1.1, "screening": 0.00574, "electrons": "31 σ, 32 π, 12 δ", "spin": 1, "S²": 0.75, "highest_filled_level_eV": -3.72, "dipole_D": -0.4, "starts_tried": 14}, {"distance_Å": 1.2, "screening": 0.00409, "electrons": "31 σ, 32 π, 12 δ", "spin": 1, "S²": 0.75, "highest_filled_level_eV": -3.0, "dipole_D": 0.64, "spin_in_other_methods": {"Hartree–Fock": 3}, "next_configuration_eV": 0.05, "starts_tried": 36}, {"distance_Å": 1.3, "screening": 0.00284, "electrons": "32 σ, 32 π, 11 δ", "spin": 3, "S²": 3.76, "highest_filled_level_eV": -3.8, "dipole_D": -1.37, "spin_in_other_methods": {"LDA": 1, "ωB97M-V": 1, "Hartree–Fock": 5, "MP2": 1, "CCSD(T)": 1}, "next_configuration_eV": 0.29, "starts_tried": 42}, {"distance_Å": 1.4, "screening": 0.00192, "electrons": "33 σ, 32 π, 10 δ", "spin": 3, "S²": 3.77, "highest_filled_level_eV": -3.85, "dipole_D": -0.24, "next_configuration_eV": 0.55, "starts_tried": 31}, {"distance_Å": 1.5, "screening": 0.00122, "electrons": "33 σ, 32 π, 10 δ", "spin": 3, "S²": 3.77, "highest_filled_level_eV": -4.22, "dipole_D": 0.59, "starts_tried": 25}, {"distance_Å": 1.6, "screening": 0.00072, "electrons": "33 σ, 32 π, 10 δ", "spin": 3, "S²": 3.78, "highest_filled_level_eV": -4.5, "dipole_D": 1.25, "starts_tried": 25}, {"distance_Å": 1.8, "screening": 0.000106, "electrons": "33 σ, 32 π, 10 δ", "spin": 3, "S²": 3.82, "highest_filled_level_eV": -4.88, "dipole_D": 2.24, "starts_tried": 25}, {"distance_Å": 2.0, "screening": -0.000178, "electrons": "33 σ, 32 π, 10 δ", "spin": 3, "S²": 3.95, "highest_filled_level_eV": -5.12, "dipole_D": 2.91, "starts_tried": 25}, {"distance_Å": 2.2, "screening": -0.000281, "electrons": "33 σ, 32 π, 10 δ", "spin": 3, "S²": 4.36, "highest_filled_level_eV": -5.28, "dipole_D": 3.3, "starts_tried": 27}]}, "convergence_with_the_basis": [{"distance_Å": 0.45, "r²SCAN_eV": {"double_zeta": 2962.5, "triple_zeta": 2935.8, "quadruple_zeta": 2931.9}, "triple_over_quadruple_in_%": 0.1}, {"distance_Å": 0.9, "r²SCAN_eV": {"double_zeta": 250.4, "triple_zeta": 249.2, "quadruple_zeta": 247.9}, "triple_over_quadruple_in_%": 0.5}, {"distance_Å": 1.4, "r²SCAN_eV": {"double_zeta": 27.52, "triple_zeta": 27.36, "quadruple_zeta": 27.25}, "triple_over_quadruple_in_%": 0.4}, {"distance_Å": 1.8, "r²SCAN_eV": {"double_zeta": 1.194, "triple_zeta": 1.171, "quadruple_zeta": 1.151}, "triple_over_quadruple_in_%": 1.7}], "against_VASP": {"about": "How close VASP's PAW files can come. These are other runs than those above: r²SCAN without spin and with Fermi smearing of 0.3 eV, for the pair and its atoms, so that both codes treat spin and occupations alike. The values are free energies. VASP had its PBE-made files, a cubic box of 11 Å and the stated cutoff. Its error is against PySCF with all electrons, and includes those of its frozen cores, its overlapping spheres, its cutoff and its box, and that of PySCF's basis. The box's reached 3.5% in tests with Cs, at 3 eV. VASP's error is given as a percentage only where the all-electron repulsion is over 3 eV. A null is a run that didn't converge or finish, as VASP's may not where its spheres overlap far.", "values": [{"distance_Å": 1.0, "all_electrons_eV": 155.8, "VASP_eV": {"As and Mo at 400 eV": 67.31, "As_d and Mo_pv at 400 eV": 136.3, "As_sv_GW and Mo_sv_GW at 900 eV": 172.2}, "error_in_%": {"As and Mo at 400 eV": -56.8, "As_d and Mo_pv at 400 eV": -12.5, "As_sv_GW and Mo_sv_GW at 900 eV": 10.5}}, {"distance_Å": 1.1, "all_electrons_eV": 99.26, "VASP_eV": {"As and Mo at 400 eV": 48.27, "As_d and Mo_pv at 400 eV": 78.96, "As_sv_GW and Mo_sv_GW at 900 eV": 103.3}, "error_in_%": {"As and Mo at 400 eV": -51.4, "As_d and Mo_pv at 400 eV": -20.5, "As_sv_GW and Mo_sv_GW at 900 eV": 4.1}}, {"distance_Å": 1.2, "all_electrons_eV": 62.86, "VASP_eV": {"As and Mo at 400 eV": 34.45, "As_d and Mo_pv at 400 eV": 45.88, "As_sv_GW and Mo_sv_GW at 900 eV": 63.45}, "error_in_%": {"As and Mo at 400 eV": -45.2, "As_d and Mo_pv at 400 eV": -27.0, "As_sv_GW and Mo_sv_GW at 900 eV": 0.9}}, {"distance_Å": 1.3, "all_electrons_eV": 38.84, "VASP_eV": {"As and Mo at 400 eV": 24.15, "As_d and Mo_pv at 400 eV": 27.21, "As_sv_GW and Mo_sv_GW at 900 eV": 38.93}, "error_in_%": {"As and Mo at 400 eV": -37.8, "As_d and Mo_pv at 400 eV": -29.9, "As_sv_GW and Mo_sv_GW at 900 eV": 0.2}}, {"distance_Å": 1.4, "all_electrons_eV": 22.82, "VASP_eV": {"As and Mo at 400 eV": 16.06, "As_d and Mo_pv at 400 eV": 16.32, "As_sv_GW and Mo_sv_GW at 900 eV": 22.9}, "error_in_%": {"As and Mo at 400 eV": -29.6, "As_d and Mo_pv at 400 eV": -28.5, "As_sv_GW and Mo_sv_GW at 900 eV": 0.4}}, {"distance_Å": 1.5, "all_electrons_eV": 12.09, "VASP_eV": {"As and Mo at 400 eV": 9.388, "As_d and Mo_pv at 400 eV": 9.172, "As_sv_GW and Mo_sv_GW at 900 eV": 12.14}, "error_in_%": {"As and Mo at 400 eV": -22.4, "As_d and Mo_pv at 400 eV": -24.2, "As_sv_GW and Mo_sv_GW at 900 eV": 0.4}}, {"distance_Å": 1.6, "all_electrons_eV": 4.974, "VASP_eV": {"As and Mo at 400 eV": 4.015, "As_d and Mo_pv at 400 eV": 3.998, "As_sv_GW and Mo_sv_GW at 900 eV": 5.002}, "error_in_%": {"As and Mo at 400 eV": -19.3, "As_d and Mo_pv at 400 eV": -19.6, "As_sv_GW and Mo_sv_GW at 900 eV": 0.6}}, {"distance_Å": 1.8, "all_electrons_eV": -2.631, "VASP_eV": {"As and Mo at 400 eV": -2.74, "As_d and Mo_pv at 400 eV": -2.51, "As_sv_GW and Mo_sv_GW at 900 eV": -2.619}}, {"distance_Å": 2.0, "all_electrons_eV": -5.393, "VASP_eV": {"As and Mo at 400 eV": -5.421, "As_d and Mo_pv at 400 eV": -5.333, "As_sv_GW and Mo_sv_GW at 900 eV": -5.384}}, {"distance_Å": 2.2, "all_electrons_eV": -5.892, "VASP_eV": {"As and Mo at 400 eV": -5.897, "As_d and Mo_pv at 400 eV": -5.885, "As_sv_GW and Mo_sv_GW at 900 eV": -5.886}}]}, "notes_on_the_results": {"doubts": ["At 1.2 Å a coupled-cluster amplitude is over 0.25, so one determinant describes the pair poorly, and MP2 and CCSD(T) are less sure there."]}, "run_times": ["a free atom's levels in PySCF, in r²SCAN and then Hartree–Fock, to choose its frozen core, 2 runs (1 atoms): 3 to 10 s each on 16 vCPUs (AMD EPYC, Intel Xeon).", "all-electron runs of a free atom in PySCF: a search of its configurations in r²SCAN, and then LDA, PBE0, ωB97M-V, Hartree–Fock, MP2 and CCSD(T), 2 runs (1 atoms): 27 to 209 s each on 16 vCPUs (AMD EPYC, Intel Xeon).", "all-electron runs of the pair at each distance in PySCF: a search of its configurations in r²SCAN, and then LDA, PBE0, ωB97M-V, Hartree–Fock, MP2 and CCSD(T) (2 atoms): 5,318 s on 32 vCPUs (AMD EPYC).", "a search of the pair's configurations, in all-electron Hartree–Fock in PySCF (2 atoms): 2,587 s on 16 vCPUs (AMD EPYC).", "all-electron runs of a free atom in PySCF, from each high-spin filling of its s and d orbitals: r²SCAN, LDA, PBE0, ωB97M-V, Hartree–Fock, MP2 and CCSD(T) (1 atoms): 227 s on 16 vCPUs (AMD EPYC).", "all-electron r²SCAN single points without spin in PySCF, of the pair and its atoms (2 atoms): 197 s on 16 vCPUs (AMD EPYC)."]}